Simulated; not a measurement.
{"formula": "C6H5ClIN", "space_group": "P2_12_12_1", "property": "band gap", "method": {"name": "HSE06, without phonons or spin–orbit coupling, but for the values that name the coupling", "program": "dft", "known_error": "In our tests on crystals of molecules or rare-gas atoms, HSE06's gap was 2 to 4.6 eV narrower than our G₀W₀'s and 3.8 narrower than one measured band gap, though 0.3 above one edge of absorption."}, "notes": ["The change that spin–orbit coupling makes to the gap is from HSE06 made self-consistent with it.", "Coordinates of k are in the reciprocal axes of the conventional cell."], "structure": {"cell": {"a": 4.093, "b": 11.256, "c": 15.711}, "sites": [["C", "4a", 0.0227, 0.0363, 0.4771], ["C", "4a", 0.0422, 0.5929, 0.1685], ["C", "4a", 0.0789, 0.1171, 0.412], ["C", "4a", 0.1511, 0.4305, 0.0364], ["C", "4a", 0.2142, 0.4892, 0.1847], ["C", "4a", 0.2333, 0.5906, 0.6191], ["H", "4a", 0.0933, 0.6708, 0.631], ["H", "4a", 0.1134, 0.711, 0.4862], ["H", "4a", 0.2161, 0.1977, 0.4236], ["H", "4a", 0.19, 0.5286, 0.7477], ["H", "4a", 0.2012, 0.3773, 0.9133], ["N", "4a", 0.1985, 0.3457, 0.9737], ["I", "4a", 0.2032, 0.0791, 0.5983], ["Cl", "4a", 0.0203, 0.1962, 0.2505]], "relaxed_in": "r²SCAN+rVV10", "starting_structure": "a measured one from the Crystallography Open Database"}, "values": {"band_gap_eV": 4.01, "gap_type": "indirect, but nearly direct", "valence_top_at": "Γ", "conduction_bottom_at": "zone-boundary point k = (0.5, 0.5, 0)", "least_direct_gap_eV": 4.03, "least_direct_gap_at": "Γ", "band_gap_with_spin_orbit_eV": 4.0, "least_direct_gap_with_spin_orbit_eV": 4.02}, "ground_state": {"method": "r²SCAN+rVV10", "program": "dft", "energy_above_hull_meV_per_atom": 293, "band_gap_eV": 3.2, "band_gap_with_spin_orbit_eV": 3.19, "magnetic_order": "none"}, "run_times": {"this_property": ["HSE06 single point with band energies (56 atoms, 10 k-points, bands at 6 k-points): 53 s on 32 vCPUs (Intel Xeon).", "HSE06 single point with band energies (56 atoms, 6 k-points, bands at 2 k-points): 20 s on 16 vCPUs (AMD EPYC).", "HSE06+SOC single point with band energies (56 atoms, 6 k-points, bands at 2 k-points): 3.6 min on 32 vCPUs (Intel Xeon).", "Together these used 2.5 vCPU-hours."]}}